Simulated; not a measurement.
{"formula": "Er2Fe2Si2C", "space_group": "C2/m", "property": "electric field gradients and quadrupole couplings", "method": {"name": "r²SCAN", "program": "our DFT code", "known_error": "In our tests on 74 crystals, none a known magnet or with a U, 83 quadrupole couplings lay typically 10% from the measured ones, but small ones can be far off, and in four salts with nearly degenerate d orbitals Fe's Mössbauer splittings were mostly 1.6 to 3 times too large."}, "notes": ["The gradients are for atoms at rest. Vzz is the tensor's principal value of largest size.", "The gradients are those of the magnetic state, whose order, uneven filling of the orbitals or slight distortion can give a site a gradient or an asymmetry that the structure's symmetry forbids. Where it makes a site's atoms differ, the largest is given.", "In our tests on five metals of lanthanides with 4f in the core, each relaxed in both codes, our DFT code's and VASP's gradients at atoms other than the lanthanide and Pt differed by up to a quarter, and small ones and their asymmetries by more.", "The remaining notes are on the crystal's structure and ground state.", "Er is calculated as trivalent, with its 4f electrons held in the core, so their moment and levels are left out. Its PAW file is pslibrary's, regenerated with an added f projector that was set by agreement with VASP.", "r²SCAN can give a metal moments that are too large, or that the real one lacks, and can choose the wrong order."], "caution": "Some of these results are doubtful; see the notes after them.", "values": {"sites": {"Er": {"Vzz_1e21_V_per_m2": null}, "Fe": {"Vzz_1e21_V_per_m2": -2.75, "asymmetry": 0.6}, "Si": {"Vzz_1e21_V_per_m2": 3.68, "asymmetry": 0.74}, "C": {"Vzz_1e21_V_per_m2": -2.88, "asymmetry": 0.46, "Vzz_axis": "towards a neighbouring Fe"}}}, "structure": {"cell": {"a": 10.488, "b": 3.898, "c": 6.713, "beta": 129.24}, "sites": [["Er", "4i", 0.4414, 0, 0.1746], ["Fe", "4i", 0.202, 0, 0.3046], ["Si", "4i", 0.1572, 0, 0.6046], ["C", "2a", 0, 0, 0]], "relaxed_in": "r²SCAN", "starting_structure": "a calculated one from the Materials Project"}, "ground_state": {"method": "r²SCAN", "program": "our DFT code", "energy_above_hull_meV_per_atom": 0, "magnetic_order_without_4f_moments": "antiferromagnetic"}, "notes_on_the_results": {"notes": ["In 10²¹ V/m², Vzz comes out as −2.27 (asymmetry 0.69) at Er. That isn't given as a value, since the 4f electrons are frozen as a round shell, which leaves out their own gradient.", "By Löwdin's projections, C's p orbital along the axis of Vzz holds 1.19 electrons, and the two across it 1.09 each on average. These counts move charge from anions to cations, so they compare only between sites with like neighbours, and to about 0.03 electron. In our tests an imbalance of under 0.2 electron followed the gradient poorly.", "At Fe and Si, a coarser mesh of k-points may change the gradient by up to a quarter, or by 0.04 × 10²¹ V/m² where it is small.", "The remaining notes are on the crystal's structure and ground state.", "In its magnetic order, a distortion shifts atoms by up to 0.01 Å, which is averaged out in the structure that is given."]}, "run_times": {"this_property": ["Our DFT code, r²SCAN single point with electric field gradients, 2 runs (14 atoms, spin-polarised): 1.8 min (486 k-points) and 3.0 min (924 k-points) on 16 vCPUs (AMD EPYC).", "Our DFT code, r²SCAN single point (14 atoms, 576 k-points, spin-polarised): 2.1 min on 16 vCPUs (AMD EPYC).", "Together these used 1.9 vCPU-hours."]}}